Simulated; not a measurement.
{"formula": "CsCuAmSe3", "space_group": "Cmcm", "property": "relaxed structure and formation energy", "method": {"name": "r²SCAN+rVV10", "program": "dft", "known_error": "On compounds of Pa to Cm in our tests, with or without rVV10, it missed over 50 measured formation enthalpies by 0.07 to 0.08 eV per atom and 147 volumes by 2.2% on average."}, "notes": ["DFT took every step of the relaxation. No distortion of lower symmetry was looked for, except any that an order of spins or orbitals brings, so the crystal may be unstable against one.", "The values with spin–orbit coupling rest on a further run, with no atom moved and the spins started along c. All the others leave it out. With Pa to Cm we haven't tested the coupling's effect on the formation energy against measurement, and it can differ much between functionals and between programs.", "The hull is built from a list of measured and predicted phases of these elements, in the same method. Most of those were relaxed by a learned potential and then loosely by DFT, which in a few left the potential's cell as it was.", "In our tests the cohesive energies of 22 transition metals missed by 0.4 eV per atom on average, and a compound carries its elements' errors in proportion.", "In our tests the cohesive energies of Th to Cm missed by up to 1 eV per atom.", "The density takes Am's mass number as 243.", "The states at the Fermi level are averaged over about 0.1 eV.", "A label such as Se1 counts that element's sites, in the structure's order.", "Our list of phases has no other structure of this formula, so none was compared.", "Nearly all the compounds of Am from which the hull is built are copies of like elements' compounds, so a missing competing phase is likelier than usual.", "A partly filled 5f shell has several states in r²SCAN, and a calculation can end in one that is up to 0.1 eV per atom above the lowest, with another gap and another ranking of the magnetic orders. In our tests against measurement, r²SCAN bound trivalent americium too weakly, by about 0.8 eV for each Am atom, and tetravalent by 0.4. So it can make americium divalent where it really isn't.", "The moments on americium are the spins alone, without the orbital moment. In trivalent americium, the usual kind, the orbital moment cancels the spin, so americium may really have no moment.", "Americium has no stable isotope, so this crystal is radioactive.", "r²SCAN puts the filled 5f levels of americium too high and the empty ones too low, which can close a gap.", "r²SCAN+rVV10 can give a metal moments that are too large, or that the real one lacks, and can choose the wrong order."], "caution": "Some of these results are doubtful; see the notes after them.", "values": {"formation_energy_eV_per_atom": -1.285, "energy_above_hull_meV_per_atom": 0, "cohesive_energy_eV_per_atom": 3.89, "band_gap_eV": 0.0, "states_at_fermi_level_per_eV_per_atom": 0.38, "unenhanced_sommerfeld_coefficient_mJ_per_K2_per_mol_of_atoms": 0.91, "density_g_per_cm3": 6.46, "volume_Å3_per_atom": 28.98, "magnetic_order": "antiferromagnetic", "kind_of_order_is_decided_in_this_method": false, "net_moment_μB_per_formula_unit": 0.0, "formation_energy_with_spin_orbit_eV_per_atom": -1.315, "band_gap_with_spin_orbit_eV": 0.0, "states_at_fermi_level_with_spin_orbit_per_eV_per_atom": 0.42, "dimensions_of_bonding": 3, "is_polar": false, "nearest_neighbours_Å": {"Cu–Se": 2.39, "Am–Se": 2.81, "Cs–Se": 3.58}, "neighbours": {"Cs": "8 Se (2 at 3.58, 4 at 3.65 and 2 at 3.84 Å)", "Cu": "4 Se (2 at 2.39 and 2 at 2.51 Å) [CuSe₄ tetrahedron, angles 107 to 117°]", "Am": "6 Se (2 at 2.81 and 4 at 2.86 Å) [AmSe₆ octahedron]", "Se1": "2 Cu at 2.51 Å (111° apart), 2 Am at 2.81 Å and 2 Cs at 3.58 Å", "Se2": "1 Cu at 2.39 Å, 2 Am at 2.86 Å and 3 Cs (2 at 3.65 and 1 at 3.84 Å)"}, "shortest_distances_of_other_pairs_Å": {"Cu–Am": 3.45}, "lowest_mixture_of_other_formulas": [{"formula": "CsCuAm2Se4", "space_group": "Cmcm", "share_of_atoms": 0.571, "formation_energy_eV_per_atom": -1.538, "structure_is_by_analogy": true}, {"formula": "CsCu2Se2", "space_group": "I4/mmm", "share_of_atoms": 0.238, "formation_energy_eV_per_atom": -0.67, "structure_is_by_analogy": true}, {"formula": "Cs2Se3", "space_group": "Cmc2_1", "share_of_atoms": 0.119, "formation_energy_eV_per_atom": -1.013, "structure_is_from": "the Materials Project"}, {"formula": "AmSe2", "space_group": "P2_1/c", "share_of_atoms": 0.071, "formation_energy_eV_per_atom": -1.591, "structure_is_by_analogy": true}], "energy_above_that_mixture_meV_per_atom": -12}, "structure": {"cell": {"a": 4.127, "b": 15.645, "c": 10.772}, "sites": [["Cs", "4c", 0, 0.2609, 0.25], ["Cu", "4c", 0, 0.5392, 0.25], ["Am", "4a", 0, 0, 0], ["Se", "4c", 0, 0.9482, 0.25], ["Se", "8f", 0, 0.3808, 0.5609]], "relaxed_in": "r²SCAN+rVV10", "before_relaxation": {"source": "a guess, made by putting other elements into another crystal's structure, with its cell estimated from like compounds, by learned potentials and a fit to DFT's volumes", "space_group": "Cmcm", "cell": {"a": 4.157, "b": 16.102, "c": 10.753}, "sites": [["Cs", "4c", 0, 0.26, 0.25], ["Cu", "4c", 0, 0.5359, 0.25], ["Am", "4a", 0, 0, 0], ["Se", "4c", 0, 0.9474, 0.25], ["Se", "8f", 0, 0.3853, 0.5583]]}}, "notes_on_the_results": {"notes": ["Through its 4 Se, Cu shares edges with 4 Am, and corners with 2 Cu (Cu–Se–Cu 111°). Through its 6 Se, Am shares edges with 4 Cu and 2 Am, and corners with 2 Am (Am–Se–Am 146°). That count leaves out Cs.", "The formation energy is relative to bcc Cs, fcc Cu, double hcp Am (antiferromagnetic in r²SCAN+rVV10, unlike the real metal) and trigonal Se.", "The relaxed crystal is itself among the listed phases, one built by analogy with a form of CsCuUSe₃.", "The magnetic order is undecided, since the lowest states are too close to rank with confidence."]}, "run_times": {"relaxation_and_ground_state": ["r²SCAN+rVV10 single point (12 atoms, 48 k-points, spin-polarised): 2.5 min on 4 vCPUs (Intel Xeon).", "r²SCAN+rVV10 single point, 17 runs (spin-polarised): from 30 s (12 atoms, 180 k-points, light settings) to 11 min (48 atoms, 48 k-points, light settings) on 16 vCPUs, summing to 45 min.", "r²SCAN+rVV10 relaxation (12 atoms, 120 k-points, spin-polarised, 6 steps): 5.2 min on 16 vCPUs (Intel Xeon).", "r²SCAN+rVV10 single point with band energies (24 atoms, 144 k-points, bands at 92 k-points, spin-polarised): 10 min on 16 vCPUs (Intel Xeon).", "r²SCAN+rVV10 single point with density of states (24 atoms, 32 k-points, 256-point k-mesh for the density of states, spin-polarised): 5.2 min on 16 vCPUs (Intel Xeon).", "r²SCAN+rVV10+SOC single point with density of states (24 atoms, 32 k-points, 256-point k-mesh for the density of states): 45 min on 16 vCPUs (Intel Xeon).", "Together these used 30 vCPU-hours."]}}